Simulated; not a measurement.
{"formula": "MgCO3", "space_group": "P321", "property": "phonon spectrum", "method": {"name": "harmonic phonons by finite displacements in r²SCAN", "program": "The DFT code for the forces and phonopy 4.13 for the interpolation, with our own scripts for the force constants and sums", "known_error": "In our tests of r²SCAN on insulators without moments, the highest optical frequency at Γ, without any longitudinal shift, was typically 1.3% from the measured one (91 crystals) and the entropy at 298 K 1.2% (62), with nine in ten within about 6 and 4%, but one soft polar mode was 30% too low."}, "notes": ["The force constants are from frozen waves at 4 distinct wavevectors, on a superlattice that is at least 9 Å across.", "The LO–TO splitting is from Born charges and ε∞ found by perturbation theory with r²SCAN.", "The optical frequencies at Γ are without the shift of the longitudinal modes.", "On a superlattice under 10 Å across the displacements may be off by 5% or more, since it has few of the long waves on which they rest.", "The sums over the modes are given whether or not the crystal survives to each temperature, and leave out anharmonicity and thermal expansion.", "An instability between the calculated wavevectors could be missed, as could a weak one to a uniform strain.", "The Debye temperature is that of a Debye spectrum with the same mean frequency, and can lie far from the usual one, which rests on the sound waves.", "The dispersion's lines are in the reciprocal axes of the conventional cell, and run from Γ up to the wave that doubles the primitive cell. A point with * is interpolated, which is least sure for the lowest branches, and can make a real mode imaginary. At ζ = 0 the longitudinal modes have their shift for that direction. On a superlattice under 10 Å across, a low mode with * can be off by half or more, as one was in our test of HfVGe.", "The remaining notes are on the crystal's structure and ground state.", "The gap in r²SCAN is typically 20 to 30% too narrow, by our tests."], "values": {"has_imaginary_modes": false, "highest_frequency_cm-1": 1603, "optical_frequencies_at_gamma_cm-1": [127, 127, 177, 177, 221, 221, 228, 266, 266, 275, 281, 281, 288, 298, 314, 331, 331, 357, 360, 360, 373, 373, 421, 425, 733, 733, 740, 740, 743, 743, 864, 879, 880, 1103, 1104, 1107, 1427, 1427, 1452, 1452, 1466, 1466], "highest_longitudinal_frequency_at_gamma_cm-1": 1603, "frequencies_at_zone_boundary_cm-1": {"A": [57, 57, 97, 97, 156, 163, 186, 186, 213, 213, 271, 271, 276, 281, 297, 297, 310, 314, 314, 362, 362, 371, 374, 374, 374, 444, 461, 733, 733, 739, 739, 744, 744, 874, 886, 893, 1103, 1104, 1107, 1428, 1428, 1450, 1450, 1468, 1468], "M": [132, 141, 172, 175, 189, 202, 206, 238, 247, 248, 251, 262, 269, 283, 286, 299, 312, 317, 322, 348, 359, 359, 366, 372, 381, 394, 395, 713, 715, 721, 733, 736, 740, 870, 871, 872, 1103, 1104, 1107, 1454, 1464, 1486, 1511, 1565, 1566], "L": [168, 175, 178, 182, 189, 197, 209, 212, 231, 236, 248, 264, 271, 272, 289, 294, 310, 317, 324, 337, 344, 357, 366, 377, 384, 394, 426, 714, 714, 721, 733, 736, 740, 869, 872, 872, 1103, 1104, 1107, 1441, 1492, 1496, 1520, 1526, 1564]}, "dispersion_cm-1": {"(ζ, 0, 0)": {"ζ = 0": [0, 0, 0, 127, 127, 177, 177, 221, 228, 229, 266, 272, 275, 281, 288, 290, 298, 314, 331, 337, 357, 360, 364, 373, 421, 425, 475, 733, 734, 740, 740, 743, 746, 864, 879, 880, 1103, 1104, 1107, 1427, 1445, 1452, 1464, 1466, 1603], "ζ = 1/4*": [71, 107, 145, 176, 180, 193, 203, 210, 218, 228, 260, 264, 270, 277, 289, 303, 305, 318, 335, 341, 349, 360, 368, 381, 390, 402, 439, 723, 726, 732, 735, 739, 743, 866, 874, 876, 1102, 1103, 1107, 1442, 1453, 1467, 1492, 1514, 1593], "ζ = 1/2": [132, 141, 172, 175, 189, 202, 206, 238, 247, 248, 251, 262, 269, 283, 286, 299, 312, 317, 322, 348, 359, 359, 366, 372, 381, 394, 395, 713, 715, 721, 733, 736, 740, 870, 871, 872, 1103, 1104, 1107, 1454, 1464, 1486, 1511, 1565, 1566]}, "(ζ, ζ, 0)": {"ζ = 0": [0, 0, 0, 127, 127, 177, 177, 221, 228, 229, 266, 272, 275, 281, 288, 290, 298, 314, 331, 337, 357, 360, 364, 373, 421, 425, 475, 733, 734, 740, 740, 743, 746, 864, 879, 880, 1103, 1104, 1107, 1427, 1445, 1452, 1464, 1466, 1603], "ζ = 1/3*": [148, 153, 153, 199, 199, 204, 224, 224, 234, 255, 261, 261, 271, 276, 276, 312, 312, 319, 334, 334, 343, 370, 370, 378, 379, 379, 380, 715, 724, 724, 725, 730, 730, 871, 871, 871, 1104, 1104, 1108, 1474, 1475, 1475, 1547, 1547, 1548], "ζ = 1/2": [132, 141, 172, 175, 189, 202, 206, 238, 247, 248, 251, 262, 269, 283, 286, 299, 312, 317, 322, 348, 359, 359, 366, 372, 381, 394, 395, 713, 715, 721, 733, 736, 740, 870, 871, 872, 1103, 1104, 1107, 1454, 1464, 1486, 1511, 1565, 1566]}, "(0, 0, ζ)": {"ζ = 0": [0, 0, 0, 127, 127, 177, 177, 221, 221, 266, 266, 267, 277, 281, 281, 288, 298, 315, 331, 331, 360, 360, 373, 373, 415, 425, 467, 733, 733, 740, 740, 743, 743, 878, 880, 894, 1103, 1104, 1107, 1427, 1427, 1452, 1452, 1466, 1466], "ζ = 1/4*": [35, 36, 82, 113, 115, 179, 187, 212, 222, 228, 260, 271, 276, 284, 288, 291, 308, 319, 328, 339, 360, 363, 372, 375, 399, 437, 465, 733, 734, 738, 740, 743, 744, 875, 884, 894, 1103, 1104, 1107, 1427, 1429, 1449, 1453, 1466, 1468], "ζ = 1/2": [57, 57, 97, 97, 156, 163, 186, 186, 213, 213, 271, 271, 276, 281, 297, 297, 310, 314, 314, 362, 362, 371, 374, 374, 374, 444, 461, 733, 733, 739, 739, 744, 744, 874, 886, 893, 1103, 1104, 1107, 1428, 1428, 1450, 1450, 1468, 1468]}}, "density_of_states": {"bin_width_cm-1": 100, "percent_of_modes": [1, 12, 21, 23, 3, 0, 0, 13, 7, 0, 0, 7, 0, 0, 8, 6]}, "mean_frequency_cm-1": 595, "mean_frequency_by_element_cm-1": {"Mg": 301, "C": 1036, "O": 545}, "debye_temperature_of_the_mean_frequency_K": 1141, "widest_gap_cm-1": 319, "branch_groups": [{"branches": 27, "range_cm-1": [0, 475], "kinetic_energy_percent": {"O": 60, "Mg": 33}}, {"branches": 6, "range_cm-1": [713, 746], "kinetic_energy_percent": {"O": 93}}, {"branches": 3, "range_cm-1": [864, 894], "kinetic_energy_percent": {"C": 76, "O": 23}}, {"branches": 3, "range_cm-1": [1102, 1108], "kinetic_energy_percent": {"O": 100}}, {"branches": 6, "range_cm-1": [1427, 1603], "kinetic_energy_percent": {"C": 73, "O": 27}}], "zero_point_energy_meV_per_atom": 110.6, "vibrational_free_energy_meV_per_atom": {"50 K": 111, "100 K": 110, "200 K": 105, "298 K": 94, "600 K": 31, "1000 K": -100}, "vibrational_entropy_J_per_K_mol_atoms": {"50 K": 0.3, "100 K": 2.3, "200 K": 8.1, "298 K": 13.3, "600 K": 25.7, "1000 K": 36.9}, "isochoric_heat_capacity_J_per_K_mol_atoms": {"50 K": 1.1, "100 K": 5.2, "200 K": 11.4, "298 K": 14.9, "600 K": 20.4, "1000 K": 22.9}, "isochoric_specific_heat_at_298_K_J_per_g_K": 0.885, "mean_on_site_force_constant_N_per_m": {"Mg": 146, "C": 937, "O": 420}, "rms_displacement_along_one_axis_at_298_K_Å": {"Mg": 0.078, "C": 0.071, "O": 0.084}, "rms_displacement_along_one_axis_at_0_K_Å": {"Mg": 0.052, "C": 0.049, "O": 0.056}, "rms_displacement_by_axis_at_298_K_Å": {"Mg": {"c": 0.082, "perpendicular to c": 0.076}, "C": {"c": 0.075, "perpendicular to c": 0.069}, "O": {"c": 0.096, "perpendicular to c": 0.077}}}, "measured": ["Measured on MgCO3 (R-3c): Debye temperature 746.8 K (single crystal, 298 K, from elastic constants, Hill average from single-crystal elastic constants, ultrasonic pulse).", "Measured on MgCO3 (R-3c): heat capacity 75.5 J/(mol K) (298.15 K, evaluated table of thermochemical data).", "Measured on MgCO3 (R-3c): heat capacity 75.52 J/(mol K) (298 K).", "Measured on MgCO3 (R-3c): heat capacity 18.055 cal/(mol K) (298 K).", "Measured on MgCO3 (R-3c): highest zone-centre phonon 1446 cm⁻¹ (single crystal, Raman).", "Measured on MgCO3 (R-3c): standard entropy 65.7 J/(mol K) (298 K).", "Measured on MgCO3 (magnesite, R-3c): standard entropy 65.7 J/(mol K) (298.15 K)."], "structure": {"cell": {"a": 4.62, "c": 7.644}, "sites": [["Mg", "1a", 0, 0, 0], ["Mg", "2d", "1/3", "2/3", 0.3366], ["C", "1b", 0, 0, 0.5], ["C", "2d", "1/3", "2/3", 0.8262], ["O", "3f", 0.7221, 0, 0.5], ["O", "6g", 0.0566, 0.3875, 0.8266]], "relaxed_in": "r²SCAN", "starting_structure": "a guess, made by putting other elements into another crystal's structure, and relaxing or resizing it with learned potentials"}, "ground_state": {"method": "r²SCAN", "program": "dft", "energy_above_hull_meV_per_atom": 28, "magnetic_order": "none"}, "notes_on_the_results": {"notes": ["The zone's boundary is listed only where a wave doubles the cell. The softest mode there has 63% of its kinetic energy on O, 22% on Mg and 15% on C, and moves the atoms mostly perpendicular to c.", "The remaining notes are on the crystal's structure and ground state.", "The crystal lies 28 meV per atom above another structure of this formula, a measured one (COD 9000971) in space group R-3c."]}, "run_times": {"this_property": ["r²SCAN single point, 19 runs (15 atoms, 72 k-points): 8 to 22 s each on 4 vCPUs, summing to 4.0 min.", "r²SCAN single point, 55 runs (30 atoms, 36 k-points): 5 to 9 s each on 16 vCPUs, summing to 6.8 min.", "r²SCAN DFPT permittivity and Born charges with their ground state (15 atoms, 75 k-points, further k-points of its own for the field's response): 8 s on 16 vCPUs (AMD EPYC).", "phonopy, phonon spectrum and thermal properties from given force constants (15 atoms): 5 s on 4 vCPUs (AMD EPYC).", "phonopy, phonon density of states from given force constants (15 atoms): 3 s on 4 vCPUs (AMD EPYC).", "phonopy, phonon dispersion from given force constants (15 atoms): 1 s on 4 vCPUs (AMD EPYC).", "Together these used 2.1 vCPU-hours."]}}